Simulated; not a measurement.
{"formula": "CaLaNi", "space_group": "Cmcm", "property": "orbital make-up of the electronic states", "method": {"name": "r²SCAN, with Löwdin's projections of the states", "program": "our DFT code", "known_error": "In our tests on 61 crystals, our DFT code and VASP agreed within 0.05 eV on a centre and 1 point on a share nine times in ten, but another choice of orbitals often changes a share by 10 to 60% of itself, and typically moves a centre by 0.1 eV, or by 0.3 for an early metal's d and 0.7 for a metal's p."}, "notes": ["Our DFT code projects the states on free atoms' orbitals, made orthogonal by Löwdin's method, and our own script averages over energy, so counts and shares are approximate.", "A shell's centre is the mean energy of the middle 80% of its filled states, over all its element's atoms, and its marks are the means around their 10% and 90% points. Its count includes its share of the bonds, so a formally empty shell has one too.", "Energies are from the Fermi level, and states are counted down to −12 eV, or −17 for La 5d. A shell may have gaps between its marks, so its centre is a mean and needn't be a level. Weight in a distant band can pull a mark far out, and the centre too.", "Densities of states are of both spins, and are converged to about 5%, except beside narrow peaks and in dips. Those at the Fermi level are averaged over about 0.1 eV, so beside a steep edge they take in its tail.", "The rest of the states lies in shells that aren't named, such as most elements' outer s, or in no orbital, as between the atoms. Most metals' empty p shells aren't projected on, so their neighbours' counts and shares take in part of that weight.", "The empty d shell of Ca is projected on for the shares, and not for the counts.", "The d shells of Ca and La are wide enough to take in part of the neighbours' states, so their weight in the filled states and at the Fermi level can be too high.", "The f shell of La is empty in the free atom, so its count is mixed in from other states, and its weight in the filled states and at the Fermi level depends much on the projection."], "structure": {"cell": {"a": 3.889, "b": 22.058, "c": 4.125}, "sites": [["Ca", "4c", 0, 0.189, 0.25], ["La", "4c", 0, 0.4321, 0.25], ["Ni", "4c", 0, 0.0378, 0.25]], "relaxed_in": "r²SCAN", "starting_structure": "a calculated one from the Alexandria database"}, "values": {"filled_shells": {"La 5d": {"electrons_per_atom": 2.5, "centre_eV": -1.8, "lower_mark_eV": -3.4, "upper_mark_eV": -0.2}, "La 4f": {"electrons_per_atom": 0.2, "centre_eV": -1.53, "lower_mark_eV": -2.7, "upper_mark_eV": -0.3}, "Ni 3d": {"electrons_per_atom": 8.9, "centre_eV": -1.82, "lower_mark_eV": -2.5, "upper_mark_eV": -1.1}}, "states_at_the_fermi_level_per_eV_per_atom": 0.85, "mean_states_per_eV_per_atom_in_ranges_from_the_fermi_level": {"−1.5 to 0 eV": 1.19, "−0.3 to 0 eV": 0.83, "0 to 0.3 eV": 0.84, "0 to 1.5 eV": 1.22}, "shares_at_the_fermi_level_percent": {"La 5d": 42, "Ca 3d": 20, "Ni 3d": 11, "La 4f": 3, "the rest": 24}, "states_at_the_fermi_level_per_eV_per_atom_of_its_element": {"Ca 3d": 0.5, "La 5d": 1.08, "La 4f": 0.088, "Ni 3d": 0.29}}, "ground_state": {"method": "r²SCAN", "program": "our DFT code", "energy_above_hull_meV_per_atom": 1, "magnetic_order": "none"}, "notes_on_the_results": {"notes": ["Within 1.5 eV of the Fermi level the density of states, per eV and atom and averaged over about 0.1 eV, is highest (2.74) at the lower end of that range. Within 1.5 eV of the Fermi level it is lowest (0.71) at −0.70 eV."]}, "run_times": {"this_property": ["Our DFT code, r²SCAN single point with density of states, 2 runs (6 atoms, 9×9×9 k-mesh, 4,624-point k-mesh for the density of states): 40 to 46 s each on 16 vCPUs (AMD EPYC).", "Of these, the runs added for the analysis of the shells (methods run: r²SCAN) used 12 vCPU-minutes.", "Of these, the runs added for the analysis of the Fermi level (methods run: r²SCAN) used 11 vCPU-minutes.", "A calculation may also rest on runs that weren't added for it."]}}